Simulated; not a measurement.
{"formula": "LiPaZrSe4", "space_group": "Imma", "property": "plasma frequency and Fermi velocity", "method": {"name": "r²SCAN+rVV10", "program": "The DFT code and BoltzTraP2 26.3.1", "known_error": "In our tests on 28 metals, its plasma frequencies missed the measured ones by 13% in the median and were mostly too high, most of all in the magnets Fe and FeSn, at 1.7 and 2.6 times the measured."}, "notes": ["BoltzTraP2 interpolated the bands from 677 irreducible k-points. The sums over the Fermi surface are at 300 K, without spin–orbit coupling. The plasma frequency is Drude's, unscreened. All electrons are taken to have one mean free path λ, which isn't calculated. Correlations that make electrons heavier are left out.", "In reality an actinide's 5f bands are much changed by spin–orbit coupling and by correlation, which are left out, so these figures are only a rough guide wherever those bands reach the Fermi level.", "These are the figures of the magnetic order that is given, and can change much with that order.", "The remaining notes are on the crystal's structure and ground state.", "Few compounds of Pa have been made, so a missing competing phase is likelier than usual.", "A partly filled 5f shell has several states in r²SCAN, and a calculation can end in one that is up to 0.1 eV per atom above the lowest, with another gap and another ranking of the magnetic orders.", "r²SCAN puts the filled 5f levels of protactinium too high and the empty ones too low, which can close a gap, and then makes its magnetic order unreliable.", "r²SCAN+rVV10 can give a metal moments that are too large, or that the real one lacks, and can choose the wrong order."], "caution": "The crystal's structure or ground state is in some doubt; see the notes after the results.", "structure": {"cell": {"a": 7.754, "b": 8.336, "c": 11.252}, "sites": [["Li", "4e", 0, 0.25, 0.6382], ["Pa", "4a", 0, 0, 0], ["Zr", "4c", 0.25, 0.25, 0.25], ["Se", "8h", 0, 0.0184, 0.2528], ["Se", "8i", 0.2512, 0.25, 0.0073]], "relaxed_in": "r²SCAN+rVV10", "starting_structure": "a calculated one from the Alexandria database"}, "values": {"plasma_frequency_eV": 1.28, "rms_fermi_velocity_1e5_m_per_s": 2.0, "resistivity_times_mean_free_path_1e-16_ohm_m2": 65.2, "lowest_plasma_frequency_eV": 0.82, "highest_plasma_frequency_eV": 1.87, "resistivity_times_mean_free_path_along_best_axis_1e-16_ohm_m2": 33.8, "resistivity_times_mean_free_path_along_worst_axis_1e-16_ohm_m2": 144, "spin_polarisation_of_current_percent": 75}, "ground_state": {"method": "r²SCAN+rVV10", "program": "dft", "energy_above_hull_meV_per_atom": 71, "magnetic_order": "ferromagnetic"}, "notes_on_the_results": {"notes": ["The plasma frequency is 1.87 eV along a, 0.89 along c and 0.82 along b, with a root mean square of 1.28.", "The resistivity times λ is 33.8 × 10⁻¹⁶ Ω m² along a, 104 along c and 144 along b, with a harmonic mean of 65.2.", "The mean plasma frequency is 1.20 eV for the majority spin and 0.45 eV for the minority spin, which add in squares. In these sums the two spins have 0.37 and 0.04 states per eV and atom, with root-mean-square velocities of 1.97 and 2.25 × 10⁵ m/s. With one relaxation time, the current's spin polarisation is 75%, in favour of the majority spin.", "The remaining notes are on the crystal's structure and ground state.", "The ground state's moments on protactinium are the spins alone, without the orbital moments that spin–orbit coupling brings. The real moments on protactinium, and their order, may be quite different, or they may vanish.", "Spin–orbit coupling takes the ground state's density of states at the Fermi level from 0.43 to 0.57 per eV per atom."]}, "run_times": {"this_property": ["r²SCAN+rVV10 single point with band energies, 7 runs (14 atoms, 288 k-points, spin-polarised): from 28 s (bands at 38 k-points) to 3.1 min (bands at 320 k-points) on 16 vCPUs (Intel Xeon), summing to 13 min.", "BoltzTraP2, band interpolation and Boltzmann transport, 4 runs (14 atoms, 11 bands): from 3 s (38 irreducible k-points) to 4 s (677 irreducible k-points) on 4 vCPUs (AMD EPYC), summing to 13 s.", "Together these used 3.5 vCPU-hours."]}}